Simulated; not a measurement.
{"formula": "TiSnO4", "space_group": "Cm", "property": "vacancy", "of": {"defect": "Ti vacancy", "site": ["Ti", "2a", 0, 0, 0], "charge": 0}, "method": {"name": "r²SCAN supercell, relaxed in a fixed cell", "program": "dft", "known_error": "In 25 pure metals the vacancy's energy was 0.3 eV from the measured one on average and up to 1.1 eV off, and five vacancies other than O's in compounds with a gap were 0.2 to 1.1 eV too low; no alloy or metallic compound was checked, and of magnetic compounds only two oxides, whose O vacancies were 0.3 and 0.9 eV too high."}, "notes": ["Those differ slightly, which adds to the error of any difference between the runs, and can by itself fail a check.", "It is in a supercell of 108 atoms that repeats every 10.5 Å.", "In the compound the chemical potential of Ti is at most its element's, and wherever it is lower, the vacancy costs less by as much.", "Only the neutral defect was calculated, though in a crystal with a gap a charged one may cost less.", "An element's sites are numbered in the order in which the structure lists them.", "The values leave out spin–orbit coupling.", "The remaining notes are on the crystal's structure and ground state.", "The gap in r²SCAN is typically 20 to 30% too narrow, by our tests."], "caution": "Some of these results are doubtful; see the notes after them.", "structure": {"cell": {"a": 9.078, "b": 6.603, "c": 7.346, "beta": 112.33}, "sites": [["Ti", "2a", 0, 0, 0], ["Ti", "2a", 0.02, 0, 0.5073], ["Ti", "2a", 0.3414, 0, 0.8175], ["Sn", "2a", 0.343, 0, 0.317], ["Sn", "2a", 0.6761, 0, 0.1499], ["Sn", "2a", 0.6811, 0, 0.6532], ["O", "2a", 0.1153, 0, 0.7772], ["O", "2a", 0.2446, 0, 0.5303], ["O", "2a", 0.4383, 0, 0.1052], ["O", "2a", 0.5667, 0, 0.8463], ["O", "2a", 0.7909, 0, 0.4534], ["O", "2a", 0.9136, 0, 0.1893], ["O", "4b", 0.0144, 0.297, 0.4802], ["O", "4b", 0.1692, 0.1922, 0.1442], ["O", "4b", 0.351, 0.3019, 0.829]], "relaxed_in": "r²SCAN", "starting_structure": "a calculated one from the Materials Project"}, "values": {"formation_energy_with_its_atom_put_in_its_element_eV": 14.59, "the_same_with_no_atom_moved_eV": 17.32, "element_as": "ω-Ti (space group P6/mmm, lower in r²SCAN than its usual form)", "change_of_net_moment_muB": 2.0}, "ground_state": {"method": "r²SCAN", "program": "dft", "energy_above_hull_meV_per_atom": 34, "magnetic_order": "none"}, "notes_on_the_results": {"notes": ["Of the sites that DFT relaxed, the cheapest is Ti1.", "Relaxing moves the nearest atoms: 5 O by between 0.86 Å inwards and 0.22 Å outwards. That counts only the distance from the site, and the whole move is up to 1.46 Å. The distances that shorten by 0.4 Å or more, to under 3.6 Å, are 1 O–O from 2.81 to 1.25 Å, 1 O–Ti from 4.17 to 3.23 Å, 1 O–Sn from 3.69 to 2.95 Å, 1 O–Sn from 4.15 to 3.40 Å, 1 O–O from 2.77 to 2.24 Å, 1 O–O from 3.38 to 2.75 Å and 2 more, which may include new bonds.", "The crystal's gap in r²SCAN is 2.43 eV, and the vacancy leaves 1.0 empty states in it, about 1.2 eV above the valence band, and 1.0 empty states in it, about 1.5 eV above the valence band.", "Many real oxides, nitrides and halides trap a hole on one or two anions beside a cation's vacancy, and a functional without exact exchange tends to spread it. So such a vacancy's empty levels may lie much deeper in the gap, and nothing here shows that it is a shallow acceptor.", "A learned potential (PET-OMat) gave DFT its first guesses. It also pushed the atoms around this vacancy to look for other minima, and the lowest that it reached in that way led DFT to a higher form. 30 further starting structures for DFT had a new bond or two between the vacancy's anions, or one anion moved into the empty site. Those gave no clearly lower form. Each guess in which two O had paired was also relaxed with spin on them from its first step. That gave the lowest form. Such a search can miss a still lower form. Also relaxed: Ti3 from a starting structure with an anion in the empty site, 0.14 eV higher (its largest move is O's 1.89 Å, its shortest new contact is O–O at 1.40 Å and its highest filled level lies about 0.5 eV above the valence band); Ti3 from a starting structure with spin from the first step on a guess's pair of O, 0.17 eV higher (its largest move is O's 1.79 Å and its shortest new contact is O–O at 1.21 Å); Ti1 from a starting structure with an anion in the empty site, 0.18 eV higher (its largest move is O's 1.85 Å, its shortest new contact is O–O at 1.42 Å and its highest filled level lies about 0.6 eV above the valence band); Ti1 from a starting structure with an anion in the empty site, 0.24 eV higher; Ti1 from a pushed guess, 0.29 eV higher; Ti1 from a starting structure with bonded anions, 0.36 eV higher; Ti1 from a starting structure with bonded anions, 0.41 eV higher; Ti2 from a starting structure with spin from the first step on a guess's pair of O, 0.48 eV higher; Ti3 from a starting structure with bonded anions, 0.49 eV higher; Ti3 from a starting structure with an anion in the empty site, 0.53 eV higher; Ti3 from a pushed guess, 0.60 eV higher; Ti1 from a starting structure with an anion in the empty site, 0.64 eV higher; and 19 more. Part of that comparison is only on the relaxation's coarser k-points.", "The remaining notes are on the crystal's structure and ground state.", "Another structure of this formula, one from the Materials Project in space group Cmmm, lies 9 meV per atom below the crystal."]}, "run_times": {"this_property": ["The learned potential PET-OMat, relaxations of a supercell with a vacancy (107 atoms, 3 defect positions): 2.5 min on 16 vCPUs (Intel Xeon).", "r²SCAN relaxation in a fixed cell, 45 runs (107 atoms, 8 k-points): from 96 s (14 steps) to 10 min (spin-polarised, 13 steps) on 16 vCPUs, summing to 2.9 h.", "r²SCAN single point, 82 runs: from 16 s (18 atoms, 108 k-points) to 3.6 min (107 atoms, 8 k-points, spin-polarised) on 16 vCPUs, summing to 2.4 h.", "r²SCAN single point (18 atoms, 48 k-points): 28 s on 4 vCPUs (Intel Xeon).", "r²SCAN single point, 6 runs (107 atoms, 8 k-points, spin-polarised): 4.8 to 8.0 min each on 16 vCPUs (Intel Xeon), summing to 40 min.", "r²SCAN relaxation in a fixed cell, 5 runs (8 k-points): from 2.4 min (108 atoms, 7 steps) to 12 min (107 atoms, spin-polarised, 11 steps) on 16 vCPUs (Intel Xeon), summing to 34 min.", "r²SCAN single point, 3 runs (107 atoms, 8 k-points, spin-polarised): 5.2 to 8.0 min each on 4 vCPUs (Intel Xeon), summing to 20 min.", "r²SCAN single point (107 atoms, 18 k-points, spin-polarised): 9.1 min on 16 vCPUs (Intel Xeon).", "Together these used 110 vCPU-hours.", "Its runs, timed or not, include those on the perfect crystal, but not any shared ones behind its element's energy."]}}